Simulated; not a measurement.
{"film": "amorphous Ga–Zn oxide (Ga:Zn = 1:2)", "defect": "one F in place of an O", "series": "F atoms in place of O in amorphous Ga–Zn oxide (Ga:Zn = 1:2), from site to site", "method": "Plane-wave PAW DFT in our DFT code, at the one k-point (¼, ¼, ¼) and at the film's own fixed lattice. r²SCAN found the structures, with the middle of a smooth cutoff at 330 eV in the searches and then at 540 eV. HSE06, DD-PBE0 and HISS are single points at those structures, at 510 eV. DD-PBE0 has 1/ε∞ = 0.302 of exact exchange, by the film's calculated ε∞, and HISS is a double range-separated hybrid. An even number of electrons was relaxed without spin, and then tested for a lower magnetic state in r²SCAN, but not in the hybrids. \"HSE06, relaxed\" is no single point, but has each structure converged again in HSE06. At each charge DFT relaxed starting structures about the site. Where a first round of those gave a form of the wanted sort, with an even number of electrons, a learned potential proposed more. The lowest form of that sort was taken, which needn't be the lowest in the cell. Where hops were searched, it then settled, step by step, into any lower minimum that it reaches with its charge kept, either over less than 0.2 eV or, if that minimum is no hop away, by a way no higher than its lowest hop. The film wasn't annealed about it. At +1 it's the ion F⁻ at the chosen O's site, or within 2.5 Å of it. At −1, r²SCAN searched for a form that traps two further electrons on metals, of which one lies within 4.2 Å of that site or of the ion. Where there is none, or the level (+1/−1) lies over the conduction edge, it's a shallow donor as far as this search shows, and any such trap is at most metastable. Its starts had the ion at or beside its site, so that form and level are for an ion that has had no time to diffuse away. Parting into a neutral vacancy and a distant ion is often lower, and is estimated apart, where both were calculated. That adds the vacancy's formation energy to that of the added ion that is its cell's lowest in r²SCAN, with no interaction or barrier. Charge 0 wasn't searched, since all three traps of one electron that we tested gave it to the band in a larger cell. A formation energy has the Fermi level at the same method's conduction edge, counts F from ½F₂ and O from ½O₂ at rest, and has Kumagai and Oba's correction for a charge's images. A level (q/q′) is the Fermi level at which those charges' lowest forms tie. Unless they say otherwise, levels are counted from the same method's conduction edge in the perfect cell, with its atoms at rest, so a positive one is in the band. The valence edge is that cell's highest filled level, and a level under it means that the holes would rather be in the band. Two charges' forms may lie at different places, and what is calculated from both then includes the energy of that move. The edges are from a 2×2×2 mesh through Γ. Electrons that spread over more than a quarter of the atoms are the band's, and give no value. Atoms' charges and spins, lengths and harmonic wavenumbers are r²SCAN's, the last with all but the defect's own atoms held. A free energy adds the ideal gases, those atoms' modes and an O₂'s spin states, less the chosen O's three modes for each O of the film that those atoms include or replace, and no other change in the film's vibrations or edges. To see whether the glass itself had relaxed, each of r²SCAN's forms was undone and relaxed, which can miss a gain. A form one hop away wasn't, and may include one. It's the end of a hop that was recorded, and others may end lower. In, Ga and Zn count as bonded to O, F or N within 2.65, 2.35 and 2.5 Å, and to Cl within 0.35 more. Two anions are bonded within 2.1 Å, or 2.3 with Cl. A metal's count of O leaves out an added O₂. Its bond to O is broken or made if it passes that length by 0.15 Å on both sides. Coordinates are in Å from the middle of the defect's anions, or from the O that has most of a lone hole, as are a form's distances to the chosen site and to other forms. The film's change leaves out any atom that is added or taken out, with its bonds.", "film's_making": "The film is modelled by 7 cubic, periodic and stoichiometric cells of 156 atoms, with no surface and no hydrogen of their own. A learned potential cooled each from a melt, at 30 K/ps from 1,900 to 700 K, at no pressure. Most compositions were cooled more slowly, but those like this one then tend to crystallise. 1 more of this film's cells was dropped for beginning to crystallise. r²SCAN relaxed the cells to zero pressure, though a cube keeps a shear stress of about 1 GPa, and aged them: it put a vacancy (neutral, and +2) or a proton at each O, or a hydride beside each metal atom, relaxed, undid that and relaxed again, and kept any form that was over 0.04 eV lower with no O–O or metal–metal bond. A wider search can still find lower ones. A sputtered or ALD film isn't made so, and its structure may differ.", "known_errors": "At 30 sites of ten such defects in three compositions, r²SCAN's search was repeated with up to twice the starts and other random shakes. Of their 55 forms, 51 kept their energy within 0.05 eV. The other four differed by 0.3 to 0.5 eV (20 to 35% of r²SCAN's mean gap), two each way, so a search can miss a lower form. The two that fell were among the five traps beside F or Cl, so the level (+1/−1) may well be too high, there by 0.15 eV. In cells four times as large, relaxed again in r²SCAN at the lower cutoff and with no new search, 55 formation energies moved by 0.13 eV, and 39 levels by 0.12 (root mean squares; both about 9% of that gap). Those of charged added O, of two holes and of two trapped electrons moved by up to 0.5. At the same structures, 16 r²SCAN levels differed in VASP by 0.04 eV, and 47 formation energies by 0.08 (root mean squares; 3 and 6% of that gap). From each method's conduction edge, 27 two-electron levels of added O, and of N, F or Cl in an O's place, lay on average 0.60 eV higher in r²SCAN than in the RPA with G₀W₀'s edge, and 0.42 higher in HSE06 (20 and 14% of G₀W₀'s gap). DD-PBE0's and HISS's differed from the RPA's by 2 and 4% of it (root mean squares).", "lab_check": "No energy or level of this defect in an amorphous film was compared with a measurement, so those and their trends with composition are unchecked. In crystals, the enthalpies of making ZnF₂ and GaF₃ from their metals' oxides and F₂, with O₂ given off, were compared with measured ones, at 298 K and with r²SCAN's harmonic modes. HSE06's were 2.5% off (0.05 eV for each F; a root mean square), within our bar of 0.2 eV, r²SCAN's and DD-PBE0's 3%, and HISS's 6%. In crystalline In₂O₃ and ZnO, r²SCAN's search found no form that traps further electrons. That agrees with measured films of In₂O₃ and (Mg,Zn)O, in which F is a shallow donor, though most of their F gives no carrier. HSE06's gap of amorphous InGaZnO₄ is 21% under measured ones, and DD-PBE0's and HISS's are 8 to 9% over.", "cell": {"atoms": "Ga24 Zn48 O84", "side_Å": 12.45, "film's_density_g/cm³": 5.14}, "site": "cell 2, site 131 (Ga2Zn), an O that was chosen at random, apart from its cell's others", "that_O_in_the_perfect_film": {"its_metals_(and_how_many_O_each_has)": "Ga at 1.83 Å (4 O), Ga at 1.85 Å (4 O), Zn at 1.99 Å (5 O)", "Bader_charge_e": -1.33, "electron's_potential_energy_over_the_mean_at_O_eV": -0.39, "atoms_within_3.5_Å_of_it_xyz": "O 0.00 0.00 0.00; Ga 1.71 0.39 0.52; Ga -1.42 0.68 0.96; Zn -0.63 -1.55 -1.09; Zn 0.57 0.75 -2.36; O 2.17 1.24 -1.10; O -2.23 1.90 -0.07; O 1.33 -2.39 -1.19; O -0.73 1.48 2.49; O -2.47 -0.75 1.53; O -2.47 -1.06 -1.44; O 2.61 -0.90 1.35; O 2.04 2.04 1.32; O -0.83 -3.04 0.36; O -0.08 -0.96 -3.08; O -0.69 2.17 -2.66"}, "cell's_gap_eV": {"r²SCAN": 1.56, "HSE06": 2.76, "DD-PBE0": 3.97, "HISS": 3.69, "HSE06, relaxed": 2.79}, "calculated_static_permittivity_in_the_correction": 10.6, "charges": [{"charge": "+1", "starting_structures": "25", "it_is": "a fluoride ion", "its_anions": [{"atom": "F", "its_metals_(and_how_many_O_each_has)": "Ga at 1.90 Å (3 O), Zn at 2.10 Å (4 O), Zn at 2.27 Å (4 O)", "Bader_charge_e": -0.79}], "from_the_chosen_site_Å": 0.2, "film's_change": {"furthest_move": "Ga by 1.38 Å", "move_over_0.5_Å": "1 Ga, 3 Zn and 3 O", "bonds_broken": "2 Zn–O", "bonds_made": "1 Ga–O and 3 Zn–O"}, "atoms_within_3.5_Å_xyz": "F 0.00 0.00 0.00; Ga -1.38 0.63 1.14; Zn -0.61 -1.75 -0.99; Zn 0.68 0.70 -2.04; O 2.46 1.26 -0.79; O -2.18 1.88 0.17; O -2.41 -1.11 -1.30; O -0.59 1.39 2.59; O -2.38 -0.82 1.64; O 1.36 -2.47 -1.05; O 0.03 -0.98 -2.88; O -0.58 2.23 -2.22; O -0.78 -3.15 0.49; O 2.82 -0.88 1.51; Ga 3.08 0.81 0.95", "its_own_atoms'_wavenumbers_cm⁻¹": [411, 266, 186], "formation_energy_eV": {"r²SCAN": -0.41, "HSE06": -0.14, "DD-PBE0": 0.36, "HISS": 0.29, "HSE06, relaxed": -0.12}, "of_which_the_images'_correction_in_r²SCAN_eV": 0.14, "to_add_for_a_free_energy_eV": {"against": "1 bar of F₂ and 0.2 bar of O₂"}}, {"charge": "−1", "starting_structures": "44, of which 22 shared their charge with a band, or had no bond to hold it and 1 trapped their charge on other atoms", "it_is": "a fluoride ion, with two electrons trapped near it", "its_anions": [{"atom": "F", "its_metals_(and_how_many_O_each_has)": "Ga at 1.87 Å (3 O), Zn at 2.03 Å (4 O)", "Bader_charge_e": -0.8}], "trapped_electrons": {"of_the_highest_filled_level": "Ga with 3 O has 23% (and gains 0.78 e), Zn with 3 O has 19% (and gains 0.41 e)", "closest_of_those_metals": "Ga–Zn at 2.54 Å, against 3.26 in the perfect film"}, "from_the_chosen_site_Å": 0.24, "film's_change": {"furthest_move": "O by 2.26 Å", "move_over_0.5_Å": "2 O, 2 Zn and 2 Ga", "bonds_broken": "1 Ga–O and 2 Zn–O", "bonds_made": "1 Ga–O and 3 Zn–O"}, "atoms_within_3.5_Å_xyz": "F 0.00 0.00 0.00; Ga -1.38 0.86 0.92; Zn -0.56 -1.55 -1.19; Zn 0.81 0.86 -2.35; Ga 2.52 0.41 0.77; O 2.07 1.43 -0.93; O -2.39 -0.59 1.47; O -2.02 2.04 -0.25; O 1.47 -2.25 -1.20; O -2.39 -0.95 -1.43; O -0.65 1.66 2.36; O -0.73 -2.94 0.29; O 0.07 -0.84 -3.04; Zn -1.46 -2.21 1.99", "its_own_atoms'_wavenumbers_cm⁻¹": [456, 302, 158], "trapped_electrons'_Kohn–Sham_level_from_the_conduction_edge_eV": {"r²SCAN": -1.06, "HSE06": -1.81, "DD-PBE0": -2.9, "HISS": -2.43, "HSE06, relaxed": -1.86}, "formation_energy_eV": {"r²SCAN": 1.08, "HSE06": 0.95, "DD-PBE0": 0.52, "HISS": 0.93, "HSE06, relaxed": 0.92}, "of_which_the_images'_correction_in_r²SCAN_eV": 0.1, "to_add_for_a_free_energy_eV": {"against": "1 bar of F₂ and 0.2 bar of O₂"}}], "between_the_charges'_forms_in_r²SCAN_Å": {"+1 and −1": 0.3}, "levels_from_the_conduction_edge_eV": {"(+1/−1)": {"r²SCAN": 0.74, "HSE06": 0.55, "DD-PBE0": 0.08, "HISS": 0.32, "HSE06, relaxed": 0.52}}, "stablest_of_these_charges_at_the_conduction_edge,_before_any_hop": {"r²SCAN": "+1", "HSE06": "+1", "DD-PBE0": "+1", "HISS": "+1", "HSE06, relaxed": "+1"}, "those_methods_agree_on_it": true, "formation_energy_of_this_site's_bare_vacancy,_before_any_settling_elsewhere,_by_charge_eV": {"+2": {"r²SCAN": 5.03, "HSE06": 5.44, "DD-PBE0": 6.57, "HISS": 6.62, "HSE06, relaxed": 5.46}, "0": {"r²SCAN": 4.0, "HSE06": 3.85, "DD-PBE0": 3.97, "HISS": 4.29, "HSE06, relaxed": 3.85}}, "energy_of_filling_it_from_½F₂,_with_electrons_at_the_conduction_edge_eV": {"from charge 0 to +1": {"r²SCAN": -4.41, "HSE06": -3.99, "DD-PBE0": -3.61, "HISS": -4.01, "HSE06, relaxed": -3.97}, "from charge +2 to +1": {"r²SCAN": -5.44, "HSE06": -5.58, "DD-PBE0": -6.2, "HISS": -6.33, "HSE06, relaxed": -5.58}}, "if_it_parts_into_that_vacancy_and_a_distant_ion": {"added_ions_compared_in_this_cell": 2, "formation_energy_of_the_lowest_at_−1_eV": {"r²SCAN": -3.25, "HSE06": -3.29, "DD-PBE0": -3.89, "HISS": -4.01, "HSE06, relaxed": -3.3}, "its_sum_with_the_neutral_vacancy's_eV": {"r²SCAN": 0.75, "HSE06": 0.57, "DD-PBE0": 0.08, "HISS": 0.29, "HSE06, relaxed": 0.55}, "that_sum_over_the_searched_form_at_−1_eV": {"r²SCAN": -0.32, "HSE06": -0.38, "DD-PBE0": -0.44, "HISS": -0.65, "HSE06, relaxed": -0.37}, "level_(+1/−1)_with_that_sum,_from_the_conduction_edge_eV": {"r²SCAN": 0.58, "HSE06": 0.35, "DD-PBE0": -0.14, "HISS": 0.0, "HSE06, relaxed": 0.33}}, "notes": ["At charge +1, this is the form into which it settled while its hops were searched, 0.15 eV under the first search's lowest in r²SCAN. ", "At charge +1, the film doesn't go back once the defect is undone, but in r²SCAN stays 0.58 eV over where it began.", "In r²SCAN, HSE06, DD-PBE0, HISS and relaxed HSE06 it's a shallow donor here, unless the ion can leave its site behind, and this form at −1 is at most metastable."], "note_on_the_runs": "A run of rough relaxations has up to four, with the time of all and the steps of the longest.", "run_times": ["rough r²SCAN relaxations of a search, in our DFT code, 43 runs (156 atoms): 60 to 1,405 s each on 4 vCPUs (AMD EPYC, AMD EPYC 9755, Intel Xeon).", "relaxations with a learned potential, and not DFT (156 atoms): 7 s on one shared H100.", "r²SCAN relaxation and single point, in our DFT code, 5 runs (156 atoms): 168 to 588 s each on 8 vCPUs (AMD EPYC, AMD EPYC 9755, Intel Xeon).", "single points in HSE06, DD-PBE0, HISS, with the search for lower states, in our DFT code, 3 runs (156 atoms): 36 to 53 s each on one H100.", "HSE06 relaxation and single point, in our DFT code, 3 runs (156 atoms): 22 to 28 s each on one H100.", "r²SCAN force constants by finite differences, in our DFT code, 4 runs (156 atoms): 164 to 371 s each on 8 vCPUs (AMD EPYC, Intel Xeon).", "the molecule F₂ in each method, with its modes, in our DFT code (2 atoms): 195 s on 8 vCPUs (AMD EPYC).", "the molecule O₂ in each method, in our DFT code (2 atoms): 43 s on one H200.", "single points in HSE06, DD-PBE0, HISS, with the search for lower states, in our DFT code (156 atoms): 1,598 s on 16 vCPUs (Intel Xeon).", "HSE06 relaxation and single point, in our DFT code (156 atoms): 1,850 s on 16 vCPUs (Intel Xeon).", "single points in r²SCAN, HSE06, DD-PBE0, HISS, with the search for lower states, in our DFT code (156 atoms): 100 s on one H100.", "single points in HSE06, with the search for lower states, in our DFT code (156 atoms): 37 s on one H100."]}